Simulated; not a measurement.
{"formula": "RuSbTe", "space_group": "P2_1/c", "property": "elastic stiffness", "method": {"name": "r²SCAN, from the stresses under strains of about 1% with the atoms relaxed, at 0 K", "program": "dft", "known_error": "In our tests of r²SCAN on semiconductors and insulators without moments, the bulk modulus was typically 6% from the measured one (167 crystals), and the shear modulus 4%, mostly too high (57)."}, "notes": ["The constants are the independent ones, in Voigt's notation, with x along a and y in the plane of a and b.", "The first three moduli are a polycrystal's, as Hill's means of Reuss's and Voigt's bounds, and they give the sound speeds and the Debye temperature. The hydrostatic bulk modulus is a single crystal's, in the limit of zero pressure. The minimum conductivity is Cahill's estimate of what vibrations alone would carry in the same solid fully disordered, at high temperature, and isn't the crystal's.", "An elastically stable crystal can still have unstable vibrations.", "The values leave out spin–orbit coupling."], "caution": "The crystal's structure or ground state is in some doubt; see the notes after the results.", "values": {"bulk_modulus_GPa": 118, "shear_modulus_GPa": 80.7, "young_modulus_GPa": 197, "poisson_ratio": 0.22, "elastically_stable": true, "elastic_constants_GPa": {"C11": 222, "C12": 63.0, "C13": 61.0, "C22": 269, "C23": 52.4, "C33": 227, "C44": 76.6, "C55": 67.6, "C66": 93.1, "C15": 10.7, "C25": -14.6, "C35": -19.2, "C46": -22.1}, "density_g_per_cm3": 8.7, "hydrostatic_bulk_modulus_GPa": 117, "bulk_modulus_bounds_GPa": [117, 119], "shear_modulus_bounds_GPa": [77.8, 83.6], "universal_anisotropy_index": 0.38, "bulk_over_shear_modulus": 1.46, "young_moduli_along_x_y_z_GPa": [192, 242, 199], "linear_compressibilities_along_x_y_z_per_TPa": [2.89, 2.48, 3.14], "longitudinal_sound_speed_km_per_s": 5.1, "transverse_sound_speed_km_per_s": 3.05, "mean_sound_speed_km_per_s": 3.37, "debye_temperature_K": 357, "minimum_lattice_thermal_conductivity_W_per_m_K": 0.79}, "measured": ["Measured: density 8.87 g/cm³ (arsenopyrite type, 298 K, X-ray density)."], "structure": {"cell": {"a": 6.648, "b": 6.565, "c": 6.712, "beta": 113.97}, "sites": [["Ru", "4e", 0.2233, 0.0003, 0.2062], ["Sb", "4e", 0.3591, 0.1396, 0.618], ["Te", "4e", 0.1538, 0.635, 0.3201]], "relaxed_in": "r²SCAN", "starting_structure": "a calculated one from the Materials Project"}, "ground_state": {"method": "r²SCAN", "program": "dft", "energy_above_hull_meV_per_atom": 18, "magnetic_order": "none"}, "notes_on_the_results": {"notes": ["The remaining notes are on the crystal's structure and ground state.", "The crystal lies 18 meV per atom above another structure of this formula, one from our own calculations in space group P2_1/c too but with its atoms arranged differently.", "Without spin–orbit coupling, a narrow gap in r²SCAN of a compound of Sb, Te, Hg or Tl can be too wide as well as too narrow."]}, "run_times": {"this_property": ["r²SCAN relaxation in a fixed cell for the elastic constants, 8 runs (12 atoms, 192 k-points, 5 steps): 29 to 44 s each on 16 vCPUs (AMD EPYC), summing to 4.5 min."]}}